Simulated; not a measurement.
{"formula": "SrHgGa2Cl8", "space_group": "R-3", "property": "effective masses", "method": {"name": "r²SCAN+rVV10 without spin–orbit coupling or phonons, as the bare bands' conductivity masses, averaged over each edge's carriers at 300 K", "program": "The DFT code and BoltzTraP2 26.3.1", "known_error": "We have no test on bands as narrow as its holes', whose masses depend strongly on the functional, and whose real carriers often hop as small polarons, while in our tests the electrons' masses of 12 semiconductors were 8% off HSE06's."}, "notes": ["A carrier's mass is the harmonic mean over directions.", "The distance to the next band is the least at one k-point, among the states within 0.1 eV of the edge.", "Values are capped at 50 mₑ. A heavier mass is only rough, and the interpolation's noise can make it far too light.", "Coordinates of k are in the reciprocal axes of the conventional cell.", "The remaining notes are on the crystal's structure and ground state.", "The gap of a halide in r²SCAN+rVV10 is typically 25 to 35% too narrow, by our tests."], "caution": "The crystal's structure or ground state is in some doubt; see the notes after the results.", "structure": {"cell": {"a": 6.529, "c": 27.624}, "sites": [["Sr", "3a", 0, 0, 0], ["Hg", "3b", 0, 0, 0.5], ["Ga", "6c", 0, 0, 0.2422], ["Cl", "6c", 0, 0, 0.1655], ["Cl", "18f", 0.0303, 0.3263, 0.2736]], "relaxed_in": "r²SCAN+rVV10", "starting_structure": "a calculated one from the Alexandria database"}, "values": {"electron_mass_mₑ": 0.96, "electron_masses_by_direction_mₑ": {"in the ab plane": 0.84, "along c": 1.3}, "electron_density_of_states_mass_mₑ": 0.94, "effective_density_of_conduction_states_at_300_K_per_cm3": 2.3e+19, "conduction_bottom_at": "Γ", "distance_to_the_next_conduction_band_eV": 0.43, "hole_mass_mₑ": 8.9, "hole_masses_by_direction_mₑ": {"in the ab plane": 6.0, "along c": "over 50"}, "hole_density_of_states_mass_mₑ": 15, "effective_density_of_valence_states_at_300_K_per_cm3": 1.5e+21, "valence_top_at": "zone-boundary point k = (0.5, 0, 0.5)", "distance_to_the_next_valence_band_eV": 1.89}, "ground_state": {"method": "r²SCAN+rVV10", "program": "dft", "energy_above_hull_meV_per_atom": 70, "magnetic_order": "none"}, "notes_on_the_results": {"notes": ["Holes, whose edge lies at the zone-boundary point k = (0.5, 0, 0.5): 6.00 mₑ in the ab plane and 280 along c, with a harmonic mean of 8.90. Their density-of-states mass, with all bands and valleys, is 15.2 mₑ. At the edge's own wavevector, the next band lies 1.95 eV lower. Among the states within 0.1 eV of the edge, that vertical distance falls to about 1.89 eV.", "The remaining notes are on the crystal's structure and ground state.", "The crystal's relaxation moved far from the starting structure.", "The crystal's strongest bonds, judged by their lengths, formed layers before its relaxation, and now form a three-dimensional network."]}, "run_times": {"this_property": ["r²SCAN+rVV10 single point with band energies, 5 runs (12 atoms, 32 k-points): from 9 s (bands at 35 k-points) to 32 s (bands at 271 k-points) on 16 vCPUs (Intel Xeon), summing to 1.7 min.", "BoltzTraP2, band interpolation and Boltzmann transport (12 atoms, 3 bands, 372 irreducible k-points): 3 s on 4 vCPUs (Intel Xeon).", "Together these used 27 vCPU-minutes."]}}